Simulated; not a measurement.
{"material": "amorphous Bi₄₆Al₄₀Te₁₄ oxide", "nominal_atomic_percent": {"Al": 15.56, "Bi": 17.9, "O": 61.09, "Te": 5.45}, "how_its_cells_were_made": "The learned potential PET-MAD-S 1.6 cooled 6 melts of about 101 atoms (starting temperature 3600 to 3900 K) at 80 to 86 K/ps, with its pressure corrected to DFT's, to 45% of their starting temperature, and then to 300 K in a few ps. VASP, in r²SCAN+rVV10 without spin, then relaxed each glass's atoms and volume at 0 K. Springs kept the hot anions from pairing. So fast a quench leaves more disorder than a real glass has, and the composition may really crystallise or unmix.", "cell": "Number 2 of 6. One cell's values scatter about the glass's.", "atoms_in_the_cell": {"Al": 15, "Bi": 17, "O": 60, "Te": 6}, "structure": {"method": "A learned potential's quench, last relaxed in r²SCAN+rVV10 by our DFT code.", "cubic_cell_side_angstrom": 11.367, "positions_angstrom": {"Al": [[5.55, 0.73, 5.39], [4.55, 7.54, 7.47], [7.33, 10.91, 9.92], [11.27, 5.3, 1.8], [10.39, 11.11, 11.35], [3.02, 6.77, 1.17], [6.16, 6.1, 0.61], [6.81, 7.89, 9.67], [0.81, 6.82, 10.64], [9.47, 2.45, 1.16], [8.63, 1.8, 4.26], [1.3, 7.82, 7.42], [10.35, 3.98, 4.92], [3.89, 2.28, 7.84], [8.03, 0.77, 7.37]], "Bi": [[4.31, 5.11, 9.17], [4.58, 8.81, 3.87], [0.95, 8.9, 2.35], [8.49, 6.5, 3.31], [7.91, 10.58, 2.83], [10.35, 9.57, 8.61], [9.06, 5.05, 10.92], [10.88, 1.17, 6.13], [3.28, 3.61, 1.52], [6.47, 3.34, 2.86], [2.67, 10.72, 5.88], [0.79, 4.18, 8.04], [9.31, 8.32, 0.55], [7.46, 4.21, 6.22], [7.24, 9.25, 6.37], [2.48, 9.06, 10.01], [6.37, 2.61, 10.49]], "O": [[10.48, 2.25, 4.3], [9.43, 4.79, 8.71], [9.41, 11.05, 7.48], [6.93, 9.5, 8.99], [8.4, 1.83, 2.4], [9.48, 5.15, 6.08], [1.66, 5.8, 1.87], [7.35, 5.56, 1.83], [7.48, 6.36, 6.99], [0.49, 2.18, 8.88], [10.15, 6.72, 1.98], [8.5, 3.73, 4.34], [1.82, 2.17, 2.25], [5.33, 7.23, 9.01], [0.54, 9.39, 7.15], [1.71, 10.84, 1.85], [5.37, 10.22, 2.12], [4.35, 9.52, 10.91], [5.24, 8.61, 6.3], [9.06, 0.02, 4.41], [2.76, 3.62, 7.7], [6.85, 9.47, 4.33], [8.75, 1.95, 6.28], [8.43, 7.17, 9.33], [0.6, 7.33, 8.98], [11.18, 5.13, 3.8], [1.35, 0.45, 4.56], [0.53, 8.27, 0.27], [1.13, 6.44, 6.34], [8.84, 10.55, 10.71], [7.43, 1.03, 8.98], [3.67, 6.29, 4.5], [6.26, 4.89, 10.63], [2.1, 4.4, 4.79], [5.06, 2.46, 1.1], [2.48, 3.23, 10.61], [2.97, 8.24, 7.94], [11.27, 5.48, 11.2], [10.69, 1.33, 0.59], [4.52, 5.93, 1.22], [0.12, 10.73, 9.99], [8.28, 8.43, 2.41], [6.82, 7.61, 0.03], [3.13, 1.06, 8.93], [2.95, 8.32, 1.94], [6.23, 0.1, 11.2], [2.6, 6.96, 10.78], [10.14, 3.99, 1.55], [2.53, 9.01, 4.72], [6.7, 11.31, 6.52], [4.3, 3.55, 3.49], [4.39, 1.55, 6.38], [8.5, 2.98, 11.1], [4.35, 5.83, 7.12], [5.23, 3.22, 8.59], [6.66, 1.7, 4.4], [6.12, 4.97, 4.68], [10.29, 10.05, 1.45], [4.44, 10.9, 4.66], [11.36, 3.31, 6.34]], "Te": [[1.55, 6.16, 4.45], [4.15, 4.54, 5.2], [9.24, 6.41, 7.69], [4.59, 11.03, 0.67], [1.74, 1.57, 10.15], [0.66, 0.84, 2.76]]}}, "density": {"method": "The volume that VASP's r²SCAN+rVV10 gave after the learned potential's quench.", "known_error": "It was 4% from the measured density (root mean square) in 45 oxide glasses and dense films.", "g_per_cm3": 6.43}, "thermal_conductivity": {"method": "Calculated by the harmonic theory of Allen and Feldman, in r²SCAN+rVV10 without spin, by our plane-wave PAW DFT code. That relaxed the cell's atoms again at its volume, to 0.003 eV/Å, and found its force constants by perturbation theory, at 500 eV and Γ. They were interpolated to 4×4×4 wavevectors, with the long-ranged forces of the Born charges. A mode's diffusivity sums its couplings to the others by the heat flux, and we gave that sum's delta function a Gaussian's standard deviation of 1 meV, which is four spacings of the lower half of the modes. The modes have Bose–Einstein statistics, and the structure is frozen at every temperature. Anharmonicity, the long free paths of sound waves, any electrons' heat and a film's interfaces are left out.", "known_error": "It usually reads low, and it failed its check on films. For about 55 bulk oxide glasses at room temperature, it gave a median 0.8 of the measured value, and 0.65 to 1.1 for eight in ten. About a quarter of those were measured as diffusivities, which we multiplied by our own heat capacities. For 19 oxide and nitride films the median was 0.8 too, but that range was 0.5 to 1.6, and it predicted the changes between one laboratory's films no better than assuming none. In–Zn and In–Ga–Zn oxides read 0.45 to 0.75, and no oxide of Hf or Zr could be checked. Other temperatures are nearly unchecked, and the cold values can be much lower still, as Si₃N₄'s was at 100 K.", "at_300_k_w_per_m_k": 0.549, "along_x_y_and_z_at_300_k_w_per_m_k": [0.588, 0.49, 0.568], "by_temperature_w_per_m_k": {"100 K": 0.278, "150 K": 0.381, "200 K": 0.456, "250 K": 0.51, "300 K": 0.549, "400 K": 0.597, "500 K": 0.623, "600 K": 0.639}}, "dielectric_response": {"method": "Perturbation theory in r²SCAN+rVV10 by our DFT code, on a shifted 2×2×2 mesh, with the ions' part from the harmonic modes at Γ. One soft mode can dominate that part in a cell.", "known_error": "These weren't themselves checked against measurements. In 356 oxide cells both constants were a median 2% above those of a method in VASP, whose static constant erred by about 25% against measured oxides. That one was 1.6 to 1.8 times too high for five of nine films with much La or Zr, and only 0.4 to 0.6 of the four highest measured constants, those of Nb₂O₅, SrTa₂O₆, LaLuO₃ and a bismuth borate.", "electronic_dielectric_constant": 4.3, "static_dielectric_constant": 21.6, "mean_born_charges_e": {"Al": 2.85, "Bi": 3.98, "O": -2.24, "Te": 3.99}}, "run_times": ["r²SCAN+rVV10 relaxation, perturbation theory with a field and Allen–Feldman sums in our DFT code (98 atoms): 883 s on 16 vCPUs (Intel Xeon)."]}